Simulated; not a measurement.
{"formula": "Ga2Al4O8(O2)", "space_group": "Pnnm", "property": "Seebeck coefficient against doping and temperature", "of": {"carriers": "holes"}, "method": {"name": "Boltzmann equation at a constant relaxation time, on r²SCAN's bands with spin–orbit coupling", "program": "The DFT code and BoltzTraP2 26.3.1", "known_error": "In our only tests with gaps over 1 eV in r²SCAN, on three oxides and TiCoSb, whose gaps reach 2.2 eV, it fell short of all 14 measured coefficients, typically by a third. Our checks add no k-points between the lines that a note describes, so a value can occasionally be off by several times what they show, above all where many bands cross near an edge, as in a supercell."}, "notes": ["Each mass is that of one parabolic band with as many holes and the same conductivity or Seebeck coefficient.", "The values without an axis are for grains of all orientations side by side.", "While one sign of carrier conducts, the coefficient depends on how the relaxation time changes with energy, and not on its length. The second set of values has scattering in proportion to the density of states, which in doped crystals missed measurements by more, nearly always falling short, and sometimes had the wrong sign.", "Doping only moves the Fermi level in the static crystal's bands, which is crude at 10²¹ per cm³. Phonon drag and polarons are left out, and whether the crystal can be so doped or so heated isn't calculated.", "The remaining notes are on the crystal's structure and ground state.", "The gap in r²SCAN is typically 20 to 30% too narrow, by our tests."], "caution": "Some of these results are doubtful; see the notes after them.", "values": {"net_doping_per_cm3": [1e+18, 1e+19, 1e+20, 1e+21], "seebeck_coefficient_microvolt_per_K": {"300 K": [720, 522, 327, 150], "600 K": [799, 601, 403, 207], "900 K": [837, 638, 440, 243]}, "seebeck_coefficient_with_scattering_by_density_of_states_microvolt_per_K": {"300 K": [637, 439, 245, 79], "600 K": [754, 555, 358, 174], "900 K": [814, 616, 418, 226]}, "seebeck_coefficient_by_axis_microvolt_per_K": {"a": {"300 K": [708, 510, 314, 131], "600 K": [780, 582, 384, 188], "900 K": [816, 618, 420, 222]}, "b": {"300 K": [732, 534, 339, 165], "600 K": [813, 615, 417, 221], "900 K": [850, 651, 453, 256]}, "c": {"300 K": [735, 536, 342, 166], "600 K": [815, 616, 418, 223], "900 K": [852, 653, 455, 257]}}, "conductivity_over_relaxation_time_1e18_per_ohm_m_s": {"300 K": [0.0046, 0.046, 0.45, 3.7], "600 K": [0.0027, 0.027, 0.27, 2.4], "900 K": [0.002, 0.02, 0.2, 1.9]}, "conductivity_over_relaxation_time_by_axis_1e18_per_ohm_m_s": {"a": {"300 K": [0.0068, 0.068, 0.66, 5.3], "600 K": [0.0036, 0.036, 0.35, 3.1], "900 K": [0.0024, 0.024, 0.24, 2.2]}, "b": {"300 K": [0.0043, 0.043, 0.42, 3.7], "600 K": [0.0029, 0.029, 0.29, 2.7], "900 K": [0.0023, 0.023, 0.23, 2.2]}, "c": {"300 K": [0.0025, 0.025, 0.25, 2.2], "600 K": [0.0017, 0.017, 0.17, 1.6], "900 K": [0.0014, 0.014, 0.14, 1.3]}}, "fermi_level_below_the_valence_band_top_eV": {"300 K": [-0.15, -0.09, -0.03, 0.04], "600 K": [-0.38, -0.26, -0.14, -0.01], "900 K": [-0.61, -0.44, -0.26, -0.07]}, "conductivity_mass_in_electron_masses": {"300 K": [6.2, 6.2, 6.3, 7.6], "600 K": [10, 10, 10, 12], "900 K": [14, 14, 14, 15]}, "seebeck_mass_in_electron_masses": {"300 K": [5.8, 5.8, 5.9, 6.1], "600 K": [5.3, 5.3, 5.3, 5.1], "900 K": [4.8, 4.8, 4.7, 4.6]}, "highest_power_factor_over_relaxation_time_1e10_W_per_m_K2_s": {"300 K": 8.4, "600 K": 10, "900 K": 11}, "doping_at_that_power_factor_per_cm3": {"300 K": 8e+20, "600 K": 1e+21, "900 K": 1e+21}, "seebeck_coefficient_at_that_power_factor_microvolt_per_K": {"300 K": 169, "600 K": 207, "900 K": 243}, "gap_of_these_bands_eV": 4.29}, "structure": {"cell": {"a": 7.838, "b": 8.345, "c": 5.875}, "sites": [["Ga", "4g", 0.1984, 0.2794, 0], ["Al", "4e", 0, 0, 0.2493], ["Al", "4g", 0.2073, 0.7004, 0], ["O", "4g", 0.006, 0.5869, 0], ["O", "4g", 0.1019, 0.8844, 0], ["O", "4g", 0.3821, 0.4057, 0], ["O", "8h", 0.1757, 0.1609, 0.2556]], "relaxed_in": "r²SCAN", "starting_structure": "a calculated one from the Alexandria database"}, "ground_state": {"method": "r²SCAN", "program": "dft", "energy_above_hull_meV_per_atom": 111, "magnetic_order": "none"}, "notes_on_the_results": {"notes": ["The holes are so heavy that they may hop rather than move in bands, which the calculation assumes.", "The bands have a gap of 4.29 eV, against a gap of 4.29 eV without spin–orbit coupling.", "Within 0.3 eV of their top, the valence bands have maxima at Γ (one valley), at the zone-boundary point k = (0, 0.5, 0.5) (one valley, 0.08 eV lower), at Γ (one valley, 0.13 eV lower), at the zone-boundary point k = (0.5, 0, 0.5) (one valley, 0.26 eV lower) and further off at other points. Here k is in the reciprocal axes of the conventional cell. Valleys with a barrier of under 15 meV between them count as one. Where two bands cross, the interpolation can make the crossing look like a valley.", "The sums count the calculated bands' states within 1.2 eV of the band edges, with BoltzTraP2's limit on the Fermi function's argument (fd._FD_XMAX) set to 60. For the second set, our script finds the mean squared velocity at each energy in bins of 0.005 meV, on up to eight randomly shifted k-meshes.", "BoltzTraP2 interpolated the bands from 195 k-points that symmetry leaves distinct, and misses further points near the edges by about 1 meV. The crystal's lattice planes lie up to 8.3 Å apart, so each k-point near a band edge was put on a line of 12 across the zone, at right angles to those planes. As a check, the sums were repeated with lines of half as many, and with a Fourier series that is smoother from one line to the next, each time with other random shifts. That changes the given tables of Seebeck coefficients and conductivities by 3% or less, with a coefficient's size taken as at least 86 μV/K and at most 500.", "The highest power factor is sought among the dopings of 10¹⁷ to 10²¹ per cm³ that give the coefficient the carriers' own sign, and leave the Fermi level within 0.5 eV of the gap. At 600 and 900 K it is still rising at one of those limits."]}, "run_times": {"this_property": ["r²SCAN+SOC single point with band energies, 3 runs (32 atoms, 24 k-points): from 17 s (bands at 8 k-points) to 39 s (bands at 56 k-points) on 16 vCPUs (AMD EPYC), summing to 75 s.", "r²SCAN+SOC single point with band energies (32 atoms, 24 k-points, bands at 139 k-points): 1.9 min on 16 vCPUs (Intel Xeon).", "BoltzTraP2, band interpolation and Boltzmann transport, 3 runs (32 atoms, 19 bands): from 20 s to 20 s (both of those: 195 irreducible k-points) on 4 vCPUs (AMD EPYC), summing to 60 s.", "BoltzTraP2, band interpolation and search for valleys (32 atoms, 19 bands, 62 irreducible k-points): 2 s on 4 vCPUs (Intel Xeon).", "Together these used 54 vCPU-minutes."]}}